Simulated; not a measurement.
{"formula": "MnSeO3", "space_group": "P2_1/c", "property": "magnetic ordering temperature, exchange couplings and magnons", "method": {"name": "r²SCAN+U (U = 1.7 eV on Mn) fit to collinear orders' energies, with a classical Monte Carlo", "program": "The DFT code and UppASD 6.0.2", "known_error": "On oxides and fluorides with a U it was mostly too low, and came within a quarter of the measured ordering temperature for 7 of 9 in our first test but only 1 of 11 in a second, where it gave 0.1 to 2 times the measured one, and it was far too high for a ferromagnetic iodide."}, "notes": ["These values belong to the calculated collinear order, which may well not be the real one, and another order would have others.", "The couplings are from the energies of collinear orders, with the relaxed crystal held. 34 runs were made, in cells of up to 80 atoms. The k-meshes have 10 to 20 points.", "The Curie–Weiss temperature is much rougher than an ordering temperature, and can have the wrong sign where couplings compete.", "A coupling's neighbours are the number of such pairs that an atom of its first site has, on average.", "With the same couplings, quantum spins S would have mean-field and Curie–Weiss temperatures (S + 1)/S times as large as these classical ones.", "With a U the couplings and magnons may still be too strong. Classical spins order too low, which can hide that in the temperature.", "An element's sites are numbered as they come in the structure.", "The remaining notes are on the crystal's structure and ground state.", "A real form can lie above another if it is made at high pressure or temperature. DFT can also misrank two forms, as r²SCAN puts rutile above anatase, and hcp Co above bcc.", "In our tests on oxides, the gap in r²SCAN with a U missed measured ones by 0.5 eV on average, and was about as often too wide as too narrow.", "r²SCAN+U can choose the wrong magnetic order, or give one to a crystal that really has none."], "caution": "Some of these results are doubtful; see the notes after them.", "structure": {"cell": {"a": 5.269, "b": 8.353, "c": 13.798, "beta": 98.89}, "sites": [["Mn", "4e", 0.0298, 0.2343, 0.2508], ["Mn", "4e", 0.4193, 0.0767, 0.6021], ["Se", "4e", 0.1331, 0.7177, 0.5034], ["Se", "4e", 0.4854, 0.5376, 0.3144], ["O", "4e", 0.0136, 0.2403, 0.8986], ["O", "4e", 0.1157, 0.2474, 0.091], ["O", "4e", 0.2291, 0.0446, 0.7406], ["O", "4e", 0.3087, 0.6082, 0.0016], ["O", "4e", 0.3302, 0.0633, 0.2756], ["O", "4e", 0.3567, 0.7244, 0.322]], "relaxed_in": "r²SCAN+U (U = 1.7 eV on Mn)", "starting_structure": "a measured one from the Crystallography Open Database"}, "values": {"neel_temperature_K": 9.1, "mean_field_temperature_K": 25, "curie_weiss_temperature_K": -46, "model_keeps_the_order": null, "magnon_bandwidth_meV": null, "mean_spins_with_what_they_induce_μB": {"Mn1": 5.0, "Mn2": 5.0}, "chief_couplings": [{"pair": "Mn2–Mn2", "distance_Å": 3.32, "neighbours": 1, "spins": "opposed", "J_meV": 0.38}, {"pair": "Mn2–Mn2", "distance_Å": 5.03, "neighbours": 1, "spins": "opposed", "J_meV": -0.79}, {"pair": "Mn2–Mn2", "distance_Å": 5.27, "neighbours": 2, "spins": "parallel", "J_meV": -0.06}, {"pair": "Mn2–Mn2", "distance_Å": 5.81, "neighbours": 2, "spins": "parallel", "J_meV": -0.57}, {"pair": "Mn1–Mn2", "distance_Å": 3.5, "neighbours": 1, "spins": "opposed", "J_meV": -0.62}, {"pair": "Mn1–Mn2", "distance_Å": 3.87, "neighbours": 1, "spins": "opposed", "J_meV": -2.68}, {"pair": "Mn1–Mn2", "distance_Å": 4.18, "neighbours": 1, "spins": "opposed", "J_meV": -2.88}, {"pair": "Mn1–Mn2", "distance_Å": 4.24, "neighbours": 1, "spins": "opposed", "J_meV": -1.42}, {"pair": "Mn1–Mn2", "distance_Å": 5.13, "neighbours": 1, "spins": "parallel", "J_meV": -0.12}, {"pair": "Mn1–Mn2", "distance_Å": 5.82, "neighbours": 1, "spins": "parallel", "J_meV": -0.06}, {"pair": "Mn1–Mn2", "distance_Å": 6.36, "neighbours": 1, "spins": "parallel", "J_meV": -0.47}, {"pair": "Mn1–Mn2", "distance_Å": 6.62, "neighbours": 1, "spins": "opposed", "J_meV": -0.59}, {"pair": "Mn1–Mn2", "distance_Å": 6.68, "neighbours": 1, "spins": "parallel", "J_meV": -0.08}, {"pair": "Mn1–Mn1", "distance_Å": 4.19, "neighbours": 2, "spins": "parallel", "J_meV": -0.45}, {"pair": "Mn1–Mn1", "distance_Å": 5.27, "neighbours": 2, "spins": "parallel", "J_meV": -0.38}, {"pair": "Mn1–Mn1", "distance_Å": 6.48, "neighbours": 2, "spins": "parallel", "J_meV": -0.5}, {"pair": "Mn1–Mn1", "distance_Å": 6.9, "neighbours": 2, "spins": "opposed", "J_meV": -0.79}]}, "measured": ["Measured on MnSeO3 (orthorhombic, distorted perovskite type, Pnma): Curie-Weiss temperature -80 K.", "Measured on SeMnO3 (distorted perovskite, Pnma): Néel temperature 53.5 K (neutron powder diffraction).", "Measured on MnSeO3 (orthorhombic, distorted perovskite type, Pnma): Néel temperature 51 K (also weak ferromagnetism below TN).", "Measured on SeMnO3 (orthorhombic perovskite, Pnma): Néel temperature 51 K."], "ground_state": {"method": "r²SCAN+U", "program": "dft", "energy_above_hull_meV_per_atom": 6, "magnetic_order": "antiferromagnetic"}, "notes_on_the_results": {"notes": ["They are fitted to E = −Σ J e·e over pairs of unit vectors, so a positive J favours parallel spins. There are 21 couplings, out to 7.5 Å, which take in those of longer bonds. Of the couplings, 4 are too small to tell from none, and taken as none. The fit has no separate term for 2 bonds within that reach. The fit misses the energies by 0.02 meV per spin, where those energies span 9.2 meV per spin.", "All of one atom's couplings add up to: Mn1 +6.39, Mn2 +6.62 meV. In such a sum each counts as positive where it favours this order. In the model, parallel spins lie 9.2 meV per spin above this order, with the structure held.", "Cooled in UppASD, the model ends in a spiral or canted state, 0.03 meV per spin below this order. That gain is 0.9% of the cooled state's energy. In that state the Mn1–Mn2 pairs at 3.50 Å that are opposed in this order have a mean cosine of +0.60, and the Mn1–Mn2 pairs at 4.24 Å that are opposed in this order have a mean cosine of −0.18. The gain is under twice what the fit misses its own energies by, so it doesn't show which state is really lower.", "In a classical Monte Carlo (UppASD) the cooled state orders at 9.1 K, against 25 K in mean field. That state isn't the collinear order that was calculated, but is nearly level with it and has no net moment either, so its temperatures are taken for the crystal's. Couplings that oppose this order cancel 31% of those that favour it. The Monte Carlo's figure is sensitive to errors in that share.", "The remaining notes are on the crystal's structure and ground state.", "The crystal lies 6 meV per atom above another structure of this formula, a measured one (COD 7008301) in space group P2_1/c too but with its atoms arranged differently."]}, "run_times": {"this_property": ["r²SCAN+U single point, 34 runs (spin-polarised): from 12 s (40 atoms, 20 k-points) to 86 s (80 atoms, 12 k-points) on 16 vCPUs, summing to 18 min.", "UppASD, classical Heisenberg Monte Carlo temperature scan with the model's ground state (8 spins and 64 couplings per cell, supercells of some thousands of spins): 31 s on 16 vCPUs (AMD EPYC).", "Together these used 5.0 vCPU-hours."]}}